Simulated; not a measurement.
{"formula": "BaSr4Au2O8", "space_group": "I4/mmm", "property": "effective masses", "method": {"name": "r²SCAN without spin–orbit coupling or phonons, as the bare bands' conductivity masses, averaged over each edge's carriers at 300 K", "program": "The DFT code and BoltzTraP2 26.3.1", "known_error": "We have no test on the edges of a gap that may lie between d levels, whose masses depend strongly on the functional."}, "notes": ["A carrier's mass is the harmonic mean over directions.", "The distance to the next band is the least at one k-point, among the states within 0.1 eV of the edge.", "Spin–orbit coupling on its heavy atoms can change the masses markedly.", "Coordinates of k are in the reciprocal axes of the conventional cell.", "The remaining notes are on the crystal's structure and ground state.", "In our tests on compounds of Rh, Ir, Pd, Pt or Au with oxygen or a halogen, the gap in r²SCAN was typically 30 to 50% narrower than HSE06's, which may itself be too wide."], "values": {"electron_mass_mₑ": 0.56, "electron_masses_by_direction_mₑ": {"in the ab plane": 0.44, "along c": 1.2}, "electron_density_of_states_mass_mₑ": 0.6, "effective_density_of_conduction_states_at_300_K_per_cm3": 1.2e+19, "conduction_bottom_at": "zone-boundary point k = (1, 0, 0)", "distance_to_the_next_conduction_band_eV": 1.28, "hole_mass_mₑ": 1.7, "hole_masses_by_direction_mₑ": {"in the ab plane": 1.4, "along c": 3.5}, "hole_density_of_states_mass_mₑ": 1.8, "effective_density_of_valence_states_at_300_K_per_cm3": 5.8e+19, "valence_top_at": "zone-boundary point k = (1, 0, 0)", "distance_to_the_next_valence_band_eV": 0.12}, "structure": {"cell": {"a": 8.434, "c": 6.584}, "sites": [["Ba", "2a", 0, 0, 0], ["Sr", "8h", 0.2784, 0.2784, 0], ["Au", "4d", 0, 0.5, 0.25], ["O", "16n", 0, 0.2603, 0.2432]], "relaxed_in": "r²SCAN", "starting_structure": "a calculated one, made by putting other elements into a structure from the Materials Project or the Crystallography Open Database and relaxing it with the learned potential PET-OMat"}, "ground_state": {"method": "r²SCAN", "program": "dft", "energy_above_hull_meV_per_atom": 0, "magnetic_order": "none"}, "run_times": {"this_property": ["r²SCAN single point with band energies, 2 runs (15 atoms, 45 k-points): 9 s (bands at 19 k-points) and 16 s (bands at 36 k-points) on 4 vCPUs (AMD EPYC).", "r²SCAN single point with band energies, 4 runs (15 atoms, 45 k-points): from 8 s to 19 s (both of those: bands at 320 k-points) on 16 vCPUs (AMD EPYC), summing to 46 s.", "BoltzTraP2, band interpolation and Boltzmann transport (15 atoms, 5 bands, 211 irreducible k-points): 12 s on 4 vCPUs (AMD EPYC).", "Together these used 15 vCPU-minutes."]}}